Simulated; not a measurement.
{"formula": "LiMn(PO4)2", "space_group": "P-1", "property": "effective masses", "method": {"name": "r²SCAN+U without spin–orbit coupling or phonons, as the bare bands' conductivity masses, averaged over each edge's carriers at 300 K", "program": "The DFT code and BoltzTraP2 26.3.1"}, "notes": ["A carrier's mass is the harmonic mean over directions.", "The distance to the next band is the least at one k-point, among the states within 0.1 eV of the edge.", "The moments are held in their order, which a real crystal may have lost at 300 K. Another order, even of nearly the same energy, can halve or double a heavy mass.", "Values are capped at 50 mₑ. A heavier mass is only rough, and the interpolation's noise can make it far too light.", "These masses can depend strongly on the U, and with the same U two codes differed by a quarter in one of our tests. Real carriers in such a crystal may hop as small polarons, which are left out.", "The remaining notes are on the crystal's structure and ground state.", "In our tests on oxides, the gap in r²SCAN with a U missed measured ones by 0.5 eV on average, and was about as often too wide as too narrow.", "r²SCAN+U can choose the wrong magnetic order, or give one to a crystal that really has none."], "caution": "Some of these results are doubtful; see the notes after them.", "structure": {"cell": {"a": 4.656, "b": 4.719, "c": 6.213, "alpha": 90.24, "beta": 93.4, "gamma": 113.7}, "sites": [["Li", "1a", 0, 0, 0], ["Mn", "1b", 0, 0, 0.5], ["P", "2i", 0.3346, 0.6313, 0.2653], ["O", "2i", 0.2202, 0.2761, 0.2843], ["O", "2i", 0.2248, 0.7618, 0.4533], ["O", "2i", 0.2259, 0.7039, 0.0413], ["O", "2i", 0.3011, 0.223, 0.7271]], "relaxed_in": "r²SCAN+U (U = 1.7 eV on Mn)", "starting_structure": "a calculated one from the Alexandria database"}, "values": {"electron_mass_mₑ": 3.6, "electron_masses_by_direction_mₑ": {"at 25° from [111]": 1.2, "at 21° from b": 44, "at 7° from [10−1]": "over 50"}, "electron_density_of_states_mass_mₑ": 12, "effective_density_of_conduction_states_at_300_K_per_cm3": 1.1e+21, "distance_to_the_next_conduction_band_of_its_spin_eV": 0.96, "hole_mass_mₑ": 4.8, "hole_masses_by_direction_mₑ": {"at 11° from the normal to the ac plane": 2.2, "at 13° from a": 6.7, "at 3° from c": 33}, "hole_density_of_states_mass_mₑ": 9.6, "effective_density_of_valence_states_at_300_K_per_cm3": 7.5e+20, "distance_to_the_next_valence_band_of_its_spin_eV": 0.0}, "ground_state": {"method": "r²SCAN+U", "program": "dft", "energy_above_hull_meV_per_atom": 94, "magnetic_order": "antiferromagnetic"}, "notes_on_the_results": {"notes": ["Electrons: 1.25 mₑ at 25° from [111], 44.5 at 21° from b and 220 at 7° from [10−1], with a harmonic mean of 3.63. Their density-of-states mass, with all bands and valleys, is 12.5 mₑ. At the edge's own wavevector, the next band of its spin lies 1.17 eV higher. Among the states within 0.1 eV of the edge, that vertical distance falls to about 0.96 eV.", "The gap of these bands, 1.14 eV, is well under HSE06's, 2.20, but HSE06 can overstate the gaps of such compounds, so either may be the nearer.", "The magnetic cell is twice as large as the crystal's primitive cell. That folds the bands, so the next band can be the same one, brought from another wavevector.", "The remaining notes are on the crystal's structure and ground state.", "The crystal's relaxation began in space group C2/m with 12 atoms in the primitive cell, and didn't keep that symmetry.", "Against the structure on which the magnetic orders were first compared, the lowest one's relaxation strains the crystal by up to 3.3% and shifts atoms by up to 0.18 Å."], "on_the_method": {"known_error": "We have no test on magnets or on bands as narrow as its electrons' and holes', whose masses depend strongly on the functional and the U, and whose real carriers often hop as small polarons."}}, "run_times": {"this_property": ["r²SCAN+U single point with band energies, 6 runs (24 atoms, 160 k-points, spin-polarised): from 17 s (bands at 28 k-points) to 81 s (bands at 320 k-points) on 16 vCPUs, summing to 4.3 min.", "BoltzTraP2, band interpolation and Boltzmann transport (24 atoms, 12 bands, 427 irreducible k-points): 12 s on 4 vCPUs (Intel Xeon).", "Together these used 70 vCPU-minutes."]}}